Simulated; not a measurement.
{"formula": "Mn2ScSe3", "space_group": "C2/m", "property": "magnetic ground state among collinear orders", "method": {"name": "r²SCAN", "program": "dft", "known_error": "On metals of V to Ni other than oxides and halides in our tests, it told rightly whether a magnet has a net moment or is an antiferromagnet in 82 of 96, made strong magnets' net moments 14% too large on average, and gave moments to 13 of 22 that have no magnetic order. Its competing phases and elements may have used any of our builds. Put on one zero, their energies agreed within 0.13 meV per atom in nine of ten, but about one magnetic run in fifty ended in another state."}, "notes": ["The moments are spins alone, and a site's is that within a sphere whose radius is about 0.4 of its atom's shortest bond.", "A label such as Mn1 counts that element's sites, in the structure's order.", "The polarisation is averaged over about 0.1 eV.", "Moments that are too large can reverse the polarisation's sign, as they do in iron.", "Without a U, r²SCAN can turn an insulating sulfide or selenide with moments into a metal, as r²SCAN did GaV₄S₈ in our tests, though most such metals had no gap in HSE06 either.", "r²SCAN can give a metal moments that are too large, or that the real one lacks, and can choose the wrong order.", "r²SCAN's large moments on Mn made several metals' volumes over 5% too large in our tests."], "caution": "Some of these results are doubtful; see the notes after them.", "structure": {"cell": {"a": 14.156, "b": 3.851, "c": 9.175, "beta": 104.7}, "sites": [["Mn", "4i", 0.1657, 0, 0.8326], ["Mn", "4i", 0.331, 0, 0.6629], ["Sc", "2a", 0, 0, 0], ["Sc", "2d", 0, 0.5, 0.5], ["Se", "4i", 0.0301, 0, 0.3054], ["Se", "4i", 0.3052, 0, 0.36], ["Se", "4i", 0.3596, 0, 0.9736]], "relaxed_in": "r²SCAN", "starting_structure": "a calculated one from the Alexandria database"}, "values": {"magnetic_order": "ferrimagnetic", "kind_of_order_is_decided_in_this_method": false, "net_moment_μB_per_formula_unit": 0.0, "site_moments_μB": {"Mn1": 4.24, "Mn2": -4.24, "Sc1": -0.22, "Sc2": 0.24}, "spin_polarisation_at_fermi_level_percent": 2, "list_of_orders": [{"order": "spins opposed in all of the Mn1–Mn2 pairs at 3.11 Å, none of the Mn1–Mn1 pairs at 3.86 Å, all of the Mn2–Mn2 pairs at 3.88 Å, all of the Mn1–Mn1 pairs at 3.95 Å, 1/3 of the Mn1–Mn2 pairs at 4.96 Å and none at 5.00 Å", "energy_meV_per_magnetic_atom": -14.6}, {"order": "the ground state's order (spins opposed in all of the Mn1–Mn2 pairs at 3.11 Å, none of the Mn1–Mn1 pairs at 3.86 Å, none of the Mn2–Mn2 pairs at 3.88 Å, none of the Mn1–Mn1 pairs at 3.95 Å, all of the Mn1–Mn2 pairs at 4.96 Å and all at 5.00 Å)", "energy_meV_per_magnetic_atom": -14.5}, {"order": "parallel spins", "energy_meV_per_magnetic_atom": 0}]}, "ground_state": {"method": "r²SCAN", "program": "dft", "energy_above_hull_meV_per_atom": 78}, "notes_on_the_results": {"notes": ["Another order lies about as low in the rougher runs, and the net moment is small, so the kind of order isn't decided.", "By their coarse meshes of k-points, the list's energies can be several meV off.", "Its opposed Mn moments are equal, as in an antiferromagnet, and it counts as ferrimagnetic only because no symmetry relates their sites. Spins are opposed in all of the Mn1–Mn2 pairs at 3.12 Å and in none of the Mn2–Mn2 pairs at 3.80 Å.", "This is the lowest state found from 26 collinear starts. The list's distances and energies, per Mn, are from rougher runs with fewer k-points, on the structure relaxed from parallel spins. With the two compared states relaxed and with the full k-points, this state lies 17.6 meV per Mn below parallel spins. The order that is lowest in the list ends 1.0 meV per Mn above this one. The list leaves out further states, from +3.4 up."]}}